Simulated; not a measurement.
{"formula": "CaNb2O6", "space_group": "Pbcn", "property": "relaxed structure and ground state", "method": {"name": "B3LYP", "program": "dft", "in_general": "The crystal is relaxed with density functional theory in a plane-wave PAW code, using B3LYP, a hybrid functional that was fitted to molecules, with a fifth of exact exchange, with spin. DFT starts from a learned potential's guess (PET-MAD or PET-OMat) where that lies near the starting structure, and from the starting structure too where the guess goes far. A few collinear magnetic orders are tried wherever a moment survives, and the relaxation keeps the starting symmetry unless such an order lowers it. All this is at 0 K, for perfectly ordered crystals, without zero-point energy, spin–orbit coupling, a Hubbard U or long-range dispersion forces. Here r²SCAN relaxes each crystal first and searches its magnetic orders. B3LYP then relaxes it again on a coarser k-mesh, and its energy is corrected to the usual mesh by the change that r²SCAN shows between the two. In HSE06, where we tested it, that leaves an error of about 2 meV per atom in an insulator, and up to 20 in a metal. Where both functionals give a crystal no moments and a gap of over 0.15 eV, and r²SCAN shows that the coarser mesh displaces its structure, that is corrected in the same way."}, "values": {"volume_Å3_per_atom": 13.01, "density_g_per_cm3": 4.56, "formation_energy_eV_per_atom": -3.173, "band_gap_eV": 5.67, "least_direct_gap_eV": 5.7, "magnetic_order": "none"}, "structure": {"cell": {"a": 15.071, "b": 5.935, "c": 5.237}, "sites": [["Ca", "4c", 0, 0.2083, 0.25], ["Nb", "8d", 0.1657, 0.318, 0.7158], ["O", "8d", 0.0878, 0.1127, 0.607], ["O", "8d", 0.1035, 0.4232, 1.0146], ["O", "8d", 0.2442, 0.3568, 0.3912]], "relaxed_in": "B3LYP", "starting_structure": "a measured one from the Crystallography Open Database", "before_relaxation": {"space_group": "Pbcn", "cell": {"a": 14.926, "b": 5.752, "c": 5.204}, "sites": [["Ca", "4c", 0, 0.2244, 0.25], ["Nb", "8d", 0.1653, 0.3166, 0.7013], ["O", "8d", 0.0893, 0.0997, 0.596], ["O", "8d", 0.1003, 0.428, 0.9944], ["O", "8d", 0.2424, 0.3649, 0.3734]]}}, "measured": ["Measured at an unlisted temperature: a = 14.926 Å, b = 5.752 Å and c = 5.204 Å (Cummings and Simonsen, American Mineralogist 55, 90, 1970; COD 9000191). The relaxed volume is 4.8% larger. In the measured cell, the relaxed fractional coordinates put every atom within 0.12 Å of its measured place."], "notes_on_the_results": {"notes": ["Relaxed CaNb₂O₆: space group Pbcn, 36 atoms in the primitive cell, 13.01 Å³ per atom, 4.56 g/cm³", "Neighbours: Ca has 8 O (4 at 2.36, 2 at 2.44 and 2 at 3.02 Å). Nb has 6 O (5 at 1.78 to 2.09 and 1 at 2.44 Å) [NbO₆ octahedron, uneven bonds, angles 71 to 104°]. O1 has 1 Nb at 1.78 Å and 2 Ca at 2.36 and 2.44 Å. O2 has 2 Nb at 1.93 and 2.09 Å (115° apart) and 2 Ca at 2.36 and 3.02 Å. O3 has 3 Nb (1 at 1.94, 1 at 2.08 and 1 at 2.44 Å, the nearest two 136° apart). The shortest Nb–Nb distance is 3.39 Å, Ca–Nb 3.55 Å and Ca–Ca 3.60 Å.", "Formation energy: −3.173 eV per atom, from fcc Ca (space group Fm-3m), bcc Nb (space group Im-3m) and O₂ molecules.", "Magnetism: no moments.", "r²SCAN had relaxed the crystal to 12.58 Å³ per atom.", "Band gap (B3LYP): 5.67 eV, indirect, from a point near k = (0, 0, 0.34) to Γ. The least direct gap is 5.70 eV, at Γ. On this structure r²SCAN's gap is 4.26 eV, and its least direct gap is 4.31 eV. Here k is in the reciprocal axes of the conventional cell."]}, "run_times": {"this_calculation": ["r²SCAN single point, 3 runs (36 atoms): from 9 s (100 k-points) to 17 s (24 k-points, spin-polarised) on 16 vCPUs, summing to 42 s.", "r²SCAN single point (36 atoms, 9 k-points): 26 s on 4 vCPUs (AMD EPYC).", "r²SCAN relaxation (36 atoms, 24 k-points, 8 steps): 72 s on 16 vCPUs (Intel Xeon).", "B3LYP relaxation (36 atoms, 9 k-points, 8 steps): 5.2 min on 16 vCPUs (Intel Xeon).", "r²SCAN single point with band energies, 2 runs (36 atoms, 24 k-points): 16 s (bands at 11 k-points) and 36 s (bands at 48 k-points) on 16 vCPUs (AMD EPYC).", "r²SCAN single point with band energies (36 atoms, 24 k-points, bands at 7 k-points): 42 s on 4 vCPUs (AMD EPYC).", "B3LYP single point with band energies (36 atoms, 12 k-points, bands at 2 k-points): 2.6 min on 16 vCPUs (AMD EPYC).", "Together these used 2.9 vCPU-hours."]}}